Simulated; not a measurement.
{"formula": "Sr4Se3S", "space_group": "P4/mmm", "property": "point defect", "of": {"defect": "interstitial S"}, "method": {"name": "HSE06 supercell at one k-point, with the atoms held where r²SCAN+rVV10 left them after a search in PBEsol, and corrected for its size", "program": "VASP 6.6.1, with our DFT code for the band gap and the permittivities, and pydefect 0.10.1 for the correction"}, "notes": ["Charges from +2 to −2 were calculated, in a supercell of 48 atoms whose images lie 9.8 Å apart. There, at one mean-value k-point, away from Γ, VASP relaxed 16 defect structures with PBEsol, and then, with r²SCAN+rVV10, the best at each charge that the defect held. A relaxation stops, often at its first step in the second functional, once it is predicted to gain under 4 meV more in the first or 8 meV in the second, and that gain is counted. One that runs out of steps may have up to 50 meV left. The size correction (after Kumagai and Oba) uses a static permittivity of 10.3 to 10.5 by axis.", "Each charge's spin was chosen at a k-point that splits degenerate levels, and in PBEsol unless another came close there, so a higher one may be the true one. Only its likeliest places were calculated, so a lower one may have been missed. Only the nearest neighbours are listed, so longer bonds may be left out.", "The remaining notes are on the crystal's structure and ground state.", "The gap in r²SCAN+rVV10 is typically 20 to 30% too narrow, by our tests."], "caution": "Some of these results are doubtful; see the notes after them.", "structure": {"cell": {"a": 4.377, "c": 12.371}, "sites": [["Sr", "1a", 0, 0, 0], ["Sr", "1b", 0, 0, 0.5], ["Sr", "2h", 0.5, 0.5, 0.2549], ["Se", "1c", 0.5, 0.5, 0], ["Se", "2g", 0, 0, 0.2516], ["S", "1d", 0.5, 0.5, 0.5]], "relaxed_in": "r²SCAN+rVV10", "starting_structure": "a calculated one from the Open Quantum Materials Database"}, "values": {"host_band_gap_eV": 3.1, "stable_charges": [1, 0, -2], "transition_levels": [{"charges": "+1/0", "above_valence_band_eV": 0.06, "below_conduction_band_eV": 3.04}, {"charges": "0/-2", "above_valence_band_eV": 2.92, "below_conduction_band_eV": 0.18}]}, "ground_state": {"method": "r²SCAN+rVV10", "program": "our DFT code", "energy_above_hull_meV_per_atom": 8, "magnetic_order": "none"}, "notes_on_the_results": {"notes": ["VASP then ran HSE06 on five of the defect's structures and on the perfect cell, with the atoms held. Those are the states that were stable in r²SCAN or might become so, and the hybrid hasn't tested any other charge. The valence-band top is the perfect cell's highest level, moved by r²SCAN's step from its k-point to the true top, and the gap of 3.1 eV is HSE06's by our DFT code.", "As the Fermi level rises through the gap, the defect's charge goes from +1 to 0, then −2. (+1/0) lies 0.06 eV above the valence-band top and 3.04 eV below the conduction-band bottom. (0/−2) lies 2.92 eV above the valence-band top and 0.18 eV below the conduction-band bottom. It takes more than one electron at once (negative U), and there the charge −1 lies 0.42 eV higher.", "Counting from the valence-band top, the study from r²SCAN+rVV10's energies, in the same gap, has (+1/0) at 0.18 eV; (0/−2) at 2.84 eV.", "At a charge of −2, it has 4 Sr at 2.67 to 2.72 Å, 2 S at 3.10 Å and 2 Se at 3.19 Å. At a charge of 0, it has 1 S at 2.09 Å, and one S atom has moved 1.0 Å away from it. At a charge of +1, with one unpaired electron and 61% of the atoms' spin on two S, it has 1 S at 2.04 Å, and one S atom has moved 1.0 Å away from it.", "At a charge of +1, HSE06 leaves a force of 0.9 eV/Å, net of any in the perfect cell, on an atom, so that state might gain up to some tenths of an eV by relaxing.", "That near the conduction-band bottom, and at so high a charge, (0/−2) may not lie in the gap at all, given the error of the correction for the cell's size.", "The level (+1/0) lies so near the valence-band top that the charge +1 may not be stable. HSE06 often makes so wide a gap too narrow, by a few tenths of an eV or, in the widest, by over 2 eV, so levels may lie further from one edge or both than is given, and one just inside the true gap may be missed.", "Another form of this crystal is 4 meV per atom lower, so this one may be unstable to a distortion that this supercell can't hold."], "on_the_method": {"known_error": "This sort of defect wasn't checked systematically, but donors' levels deeper than 0.1 eV were 0.3 eV from measured ones on average, and anion vacancies' 0.5 eV."}}, "run_times": {"this_property": ["Our DFT code, r²SCAN single point, 2 runs (8 atoms): 12 s (36 k-points) and 19 s (144 k-points) on 4 vCPUs (Intel Xeon).", "Our DFT code, r²SCAN single point with band energies, 3 runs (8 atoms): from 10 s (36 k-points, bands at 8 k-points) to 16 s (36 k-points, bands at 40 k-points) on 4 vCPUs (Intel Xeon), summing to 39 s.", "Our DFT code, HSE06 single point (8 atoms, 36 k-points): 24 s on 16 vCPUs (Intel Xeon).", "Our DFT code, r²SCAN DFPT Γ-point phonons, permittivity and Born charges with their ground state (8 atoms, 72 k-points, further k-points of its own for the field's response): 55 s on 16 vCPUs (Intel Xeon).", "pydefect, finite-size charge corrections, 19 runs: 2 to 3 s each on 4 vCPUs, summing to 43 s.", "Its runs, timed or not, include those on the perfect crystal, and the semilocal search for the defect's structures."]}}